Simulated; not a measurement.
{"formula": "EuCuTeF", "space_group": "P4/nmm", "property": "lattice thermal conductivity", "of": {"temperature_K": 300}, "method": {"name": "harmonic phonons by finite displacements in r²SCAN", "program": "Our DFT code for the forces and phonopy 4.13 for the interpolation, with our own scripts for the force constants and sums", "known_error": "In our tests of r²SCAN, 11 of 136 crystals with a measured structure had an imaginary mode, and in 7 crystals whose lowest mode was at 20i to 73i cm⁻¹, VASP's lay within 9 cm⁻¹ of it."}, "notes": ["The values leave out spin–orbit coupling.", "The remaining notes are on the crystal's structure and ground state.", "r²SCAN can make the volume of a compound of divalent Eu 5% too small.", "r²SCAN puts europium's filled 4f states too high, so the real gap may be much wider than r²SCAN's.", "With spin–orbit coupling a gap in r²SCAN is usually too narrow, so it needn't be nearer the real one than the gap without.", "r²SCAN can choose the wrong magnetic order, or give one to a crystal that really has none."], "caution": "Some of these results are doubtful; see the notes after them.", "values": {"conductivity_W_per_m_K": null}, "structure": {"origin_choice": 2, "cell": {"a": 4.205, "c": 9.148}, "sites": [["Eu", "2c", 0.25, 0.25, 0.3493], ["Cu", "2a", 0.75, 0.25, 0], ["Te", "2c", 0.25, 0.25, 0.8232], ["F", "2b", 0.75, 0.25, 0.5]], "relaxed_in": "r²SCAN", "starting_structure": "a calculated one from the Materials Project"}, "ground_state": {"method": "r²SCAN", "program": "our DFT code", "energy_above_hull_meV_per_atom": 37, "magnetic_order": "ferromagnetic", "kind_of_order_is_decided_in_this_method": false}, "notes_on_the_results": {"notes": ["No conductivity was calculated, since the Boltzmann equation needs every phonon to be real.", "There are imaginary modes at 2 of the 6 wavevectors that were calculated. The lowest calculated mode is 27i cm⁻¹ at Z. It has 39% of its kinetic energy on Cu, 33% on Te and 25% on Eu, and moves the atoms mostly perpendicular to c. Cu moves furthest. So the crystal would distort at 0 K, unless zero-point motion prevents it. Heat can make such a structure stable, which harmonic phonons can't show.", "The remaining notes are on the crystal's structure and ground state.", "Going by its formulas, the lowest mixture of competing phases holds more trivalent Eu than the crystal does. r²SCAN binds that ion too weakly, and so puts the crystal too low against that mixture.", "The magnetic order is undecided, since the lowest states are too close to rank with confidence.", "The gap depends on the order: in r²SCAN and on the same k-points, another state, with opposed spins and no net moment, has a gap that is 0.06 eV wider."]}, "run_times": {"this_property": ["Our DFT code, r²SCAN single point (8 atoms, 512 k-points, spin-polarised): 37 s on 4 vCPUs (AMD EPYC).", "Our DFT code, r²SCAN single point, 23 runs (spin-polarised): from 40 s (8 atoms, 512 k-points) to 2.3 min (16 atoms, 256 k-points) on 16 vCPUs (AMD EPYC), summing to 34 min.", "Our DFT code, PBEsol+U single point, 2 runs (8 atoms, spin-polarised): 8 s (64 k-points) and 16 s (256 k-points) on 4 vCPUs (AMD EPYC).", "Our DFT code, PBEsol+U relaxation (8 atoms, 64 k-points, spin-polarised, 6 steps): 18 s on 4 vCPUs (AMD EPYC).", "Our DFT code, PBEsol+U single point with band energies, 6 runs (8 atoms, 256 k-points, spin-polarised): from 15 s (bands at 6 k-points) to 27 s (bands at 55 k-points) on 4 vCPUs (AMD EPYC), summing to 1.8 min.", "Our DFT code, PBEsol+U DFPT permittivity and Born charges with their ground state (8 atoms, 144 k-points, 486-point k-mesh for the density and further k-points of its own for the field's response, spin-polarised): 1.8 min on 16 vCPUs (AMD EPYC).", "phonopy, phonon spectrum and thermal properties from given force constants (8 atoms): 2 s on 4 vCPUs (AMD EPYC).", "phonopy, phonon density of states from given force constants (8 atoms): 2 s on 4 vCPUs (AMD EPYC).", "Together these used 9.7 vCPU-hours."]}}